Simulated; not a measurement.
{"formula": "Pd5Si", "space_group": "C2/m", "property": "orbital make-up of the electronic states", "method": {"name": "r²SCAN, with Löwdin's projections of the states", "program": "our DFT code", "known_error": "In our tests on 61 crystals, our DFT code and VASP agreed within 0.05 eV on a centre and 1 point on a share nine times in ten, but another choice of orbitals often changes a share by 10 to 60% of itself, and typically moves a centre by 0.1 eV, or by 0.3 for an early metal's d and 0.7 for a metal's p."}, "notes": ["Our DFT code projects the states on free atoms' orbitals, made orthogonal by Löwdin's method, and our own script averages over energy, so counts and shares are approximate.", "A shell's centre is the mean energy of the middle 80% of its filled states, over all its element's atoms, and its marks are the means around their 10% and 90% points. Its count includes its share of the bonds, so a formally empty shell has one too.", "Energies are from the Fermi level, and states are counted down to −12 eV, or −17 for Si 3p. A shell may have gaps between its marks, so its centre is a mean and needn't be a level. Weight in a distant band can pull a mark far out, and the centre too.", "Densities of states are of both spins, and are converged to about 5%, except beside narrow peaks and in dips. Those at the Fermi level are averaged over about 0.1 eV, so beside a steep edge they take in its tail.", "The rest of the states lies in shells that aren't named, such as most elements' outer s, or in no orbital, as between the atoms. Most metals' empty p shells aren't projected on, so their neighbours' counts and shares take in part of that weight."], "values": {"filled_shells": {"Pd 4d": {"electrons_per_atom": 9.3, "centre_eV": -2.82, "lower_mark_eV": -5.0, "upper_mark_eV": -0.8}, "Si 3p": {"electrons_per_atom": 2.5, "centre_eV": -4.57, "lower_mark_eV": -6.0, "upper_mark_eV": -1.4}}, "states_at_the_fermi_level_per_eV_per_atom": 0.47, "mean_states_per_eV_per_atom_in_ranges_from_the_fermi_level": {"−1.5 to 0 eV": 1.28, "−0.3 to 0 eV": 0.51, "0 to 0.3 eV": 0.41, "0 to 1.5 eV": 0.35}, "shares_at_the_fermi_level_percent": {"Pd 4d": 70, "Si 3p": 11, "the rest": 19}, "states_at_the_fermi_level_per_eV_per_atom_of_its_element": {"Pd 4d": 0.4, "Si 3p": 0.32}}, "structure": {"cell": {"a": 5.467, "b": 7.74, "c": 8.379, "beta": 99.91}, "sites": [["Pd", "4g", 0, 0.1799, 0], ["Pd", "4i", 0.2534, 0, 0.5017], ["Pd", "4i", 0.3588, 0, 0.8509], ["Pd", "8j", 0.0463, 0.2431, 0.6774], ["Si", "4i", 0.2214, 0, 0.2115]], "relaxed_in": "r²SCAN", "starting_structure": "a calculated one, made by putting other elements into a structure from the Materials Project or the Crystallography Open Database and relaxing it with the learned potential PET-OMat"}, "ground_state": {"method": "r²SCAN", "program": "our DFT code", "energy_above_hull_meV_per_atom": 9, "magnetic_order": "none"}, "notes_on_the_results": {"notes": ["Within 1.5 eV of the Fermi level the density of states, per eV and atom and averaged over about 0.1 eV, is highest (1.73) at −1.20 eV. Within 1.5 eV of the Fermi level it is lowest (0.27) at the upper end of that range."]}, "run_times": {"this_property": ["Our DFT code, r²SCAN single point with density of states (12 atoms, 320 k-points, 1,800-point k-mesh for the density of states): 35 s on 16 vCPUs (AMD EPYC)."]}}